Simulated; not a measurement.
{"series": "added N, on bare Rh(111)", "what_changes": "the coverage", "about": "These values are gathered from the members' own records, and the series may have further members that aren't given here. A pair of members is compared in the methods that have both. The methods disagree on it if two put it in opposite orders, each by more than any stated margin, and it's otherwise too close to tell if one is within that margin. Signs are counted likewise. A percentage is null where the mean size is within the margin. Agreement between methods doesn't show that they're right.", "quantities": [{"quantity": "the mean energy of 1/2 N₂(g) → N(surface), in eV", "methods_and_checks": ["r²SCAN+rVV10, on the lowest structures that a search on learned potentials and DFT's relaxations found. A mean or a change counts from the starting surface. RPBE and rev-vdW-DF2 are single points on the r²SCAN+rVV10 structures and lattice, and of those only rev-vdW-DF2 has dispersion. The cell keeps the untreated lattice, so a modified layer can be strained. Energies have no zero-point, thermal or spin–orbit terms, and none is a barrier. Against measurements, r²SCAN+rVV10 overbound atoms on metals by a mean 12% of their bonds (28% for halogens), where RPBE erred by 5%, and its shifts of levels were off by 38%. Both missed our marks."], "members": [{"member": "1.3 per nm², or 1/12 for each (1×1) cell of the unreconstructed face", "note": "The added atoms lie on the surface, and break none of its back bonds. Its own record lists a doubt.", "r²SCAN+rVV10": -0.59, "RPBE": -0.03, "rev-vdW-DF2": -0.49}, {"member": "4.0 per nm², or 1/4 for each (1×1) cell of the unreconstructed face", "note": "The added atoms lie on the surface, and break none of its back bonds. Its own record lists a doubt.", "r²SCAN+rVV10": -0.49, "RPBE": 0.06, "rev-vdW-DF2": -0.39}, {"member": "5.4 per nm², or 1/3 for each (1×1) cell of the unreconstructed face", "note": "The added atoms lie on the surface, and break none of its back bonds. Its own record lists a doubt.", "r²SCAN+rVV10": -0.45, "RPBE": 0.1, "rev-vdW-DF2": -0.35}, {"member": "8.0 per nm², or 1/2 for each (1×1) cell of the unreconstructed face", "note": "The added atoms lie on the surface, and break none of its back bonds. Its own record lists a doubt.", "r²SCAN+rVV10": -0.1, "RPBE": 0.44, "rev-vdW-DF2": 0.0}, {"member": "12.1 per nm², or 3/4 for each (1×1) cell of the unreconstructed face", "note": "Back bonds broken in the cell: 15. Added atoms that lie beneath a neighbour: 3. Its own record lists a doubt.", "r²SCAN+rVV10": 0.23, "RPBE": 0.79, "rev-vdW-DF2": 0.33}, {"member": "16.1 per nm², or 1 for each (1×1) cell of the unreconstructed face", "note": "Back bonds broken in the cell: 18. Added atoms that lie beneath a neighbour: 6. Atoms other than H, N, O, S and halogens that lie over 1.2 Å from the starting places that they best match: 2 Rh (up to 1.3 Å). Its own record lists a doubt.", "r²SCAN+rVV10": 0.35, "RPBE": 0.92, "rev-vdW-DF2": 0.44}], "agreement": {"margin": 0.03, "all methods": {"on_each_member's_sign": {"agree": 2, "disagree": 3, "too_close_to_tell": 1}, "on_each_pair's_order": {"agree": 15, "disagree": 0}}, "RPBE against r²SCAN+rVV10": {"on_each_member's_sign": {"agree": 2, "disagree": 3, "too_close_to_tell": 1}, "on_each_pair's_order": {"agree": 15, "disagree": 0}, "mean_difference": 0.555, "mean_absolute_difference_as_percent_of_the_mean_size": 150.7, "mean_absolute_difference_in_changes_between_members_as_percent_of_their_mean_size": 2.6}, "rev-vdW-DF2 against r²SCAN+rVV10": {"on_each_member's_sign": {"agree": 5, "disagree": 0, "too_close_to_tell": 1}, "on_each_pair's_order": {"agree": 15, "disagree": 0}, "mean_difference": 0.0983, "mean_absolute_difference_as_percent_of_the_mean_size": 26.7, "mean_absolute_difference_in_changes_between_members_as_percent_of_their_mean_size": 0.7}}}, {"quantity": "the change of the work function, in eV", "methods_and_checks": [{"for": ["1.3 per nm², or 1/12 for each (1×1) cell of the unreconstructed face", "4.0 per nm², or 1/4 for each (1×1) cell of the unreconstructed face", "5.4 per nm², or 1/3 for each (1×1) cell of the unreconstructed face", "8.0 per nm², or 1/2 for each (1×1) cell of the unreconstructed face"], "about": "r²SCAN+rVV10, on the lowest structures that a search on learned potentials and DFT's relaxations found. A mean or a change counts from the starting surface. RPBE and rev-vdW-DF2 are single points on the r²SCAN+rVV10 structures and lattice, and of those only rev-vdW-DF2 has dispersion. The cell keeps the untreated lattice, so a modified layer can be strained. Energies have no zero-point, thermal or spin–orbit terms, and none is a barrier. Against measurements, r²SCAN+rVV10 overbound atoms on metals by a mean 12% of their bonds (28% for halogens), where RPBE erred by 5%, and its shifts of levels were off by 38%. Both missed our marks."}, {"for": ["12.1 per nm², or 3/4 for each (1×1) cell of the unreconstructed face", "16.1 per nm², or 1 for each (1×1) cell of the unreconstructed face"], "about": "r²SCAN+rVV10, on the lowest structures that a search on learned potentials and DFT's relaxations found. A mean or a change counts from the starting surface. RPBE and rev-vdW-DF2 are single points on the r²SCAN+rVV10 structures and lattice, and of those only rev-vdW-DF2 has dispersion. The cell keeps the untreated lattice, so a modified layer can be strained. Energies have no zero-point, thermal or spin–orbit terms, and none is a barrier. Against measurements, r²SCAN+rVV10 overbound atoms on metals by a mean 12% of their bonds (28% for halogens), where RPBE erred by 5%, and its shifts of levels were off by 38%. Both missed our marks. A rebuilt layer's shift of levels depends on the structure that its search ended in, which all the methods share. In 76 such layers a second search moved it by a mean 22% (0.24 eV) in r²SCAN+rVV10, and by up to 2 eV, with a change of sign. It moved 78 plain overlayers' shifts by a mean 4%, and seven of those by 0.05 to 0.5 eV."}], "members": [{"member": "1.3 per nm², or 1/12 for each (1×1) cell of the unreconstructed face", "note": "Its own record lists a doubt.", "r²SCAN+rVV10": 0.12, "RPBE": 0.11, "rev-vdW-DF2": 0.1}, {"member": "4.0 per nm², or 1/4 for each (1×1) cell of the unreconstructed face", "note": "Its own record lists a doubt.", "r²SCAN+rVV10": 0.41, "RPBE": 0.36, "rev-vdW-DF2": 0.34}, {"member": "5.4 per nm², or 1/3 for each (1×1) cell of the unreconstructed face", "note": "Its own record lists a doubt.", "r²SCAN+rVV10": 0.56, "RPBE": 0.5, "rev-vdW-DF2": 0.46}, {"member": "8.0 per nm², or 1/2 for each (1×1) cell of the unreconstructed face", "note": "Its own record lists a doubt.", "r²SCAN+rVV10": 0.85, "RPBE": 0.78, "rev-vdW-DF2": 0.73}, {"member": "12.1 per nm², or 3/4 for each (1×1) cell of the unreconstructed face", "note": "Its own record lists a doubt.", "r²SCAN+rVV10": 0.48, "RPBE": 0.44, "rev-vdW-DF2": 0.39}, {"member": "16.1 per nm², or 1 for each (1×1) cell of the unreconstructed face", "note": "Its own record lists a doubt.", "r²SCAN+rVV10": 0.47, "RPBE": 0.43, "rev-vdW-DF2": 0.39}], "agreement": {"margin": 0.03, "all methods": {"on_each_member's_sign": {"agree": 6, "disagree": 0}, "on_each_pair's_order": {"agree": 14, "disagree": 0, "too_close_to_tell": 1}}, "RPBE against r²SCAN+rVV10": {"on_each_member's_sign": {"agree": 6, "disagree": 0}, "on_each_pair's_order": {"agree": 14, "disagree": 0, "too_close_to_tell": 1}, "mean_difference": -0.045, "mean_absolute_difference_as_percent_of_the_mean_size": 9.3, "mean_absolute_difference_in_changes_between_members_as_percent_of_their_mean_size": 9.0}, "rev-vdW-DF2 against r²SCAN+rVV10": {"on_each_member's_sign": {"agree": 6, "disagree": 0}, "on_each_pair's_order": {"agree": 14, "disagree": 0, "too_close_to_tell": 1}, "mean_difference": -0.08, "mean_absolute_difference_as_percent_of_the_mean_size": 16.6, "mean_absolute_difference_in_changes_between_members_as_percent_of_their_mean_size": 14.6}}}, {"quantity": "the energy to take off Rh(g), in eV", "methods_and_checks": ["r²SCAN+rVV10. Each value is one local removal from the lowest structure that a search found, with ligands from within 5 Å. What stays behind was only relaxed, so a value is an upper bound, and can jump by several eV between members with the atom that was within reach and how well its hole heals. All the methods share those structures, so their agreement doesn't make such a jump a trend in etching. None has been checked against a measurement. RPBE and rev-vdW-DF2 are single points on the r²SCAN+rVV10 structures and lattice, and of those only rev-vdW-DF2 has dispersion. The cell keeps the untreated lattice, so a modified layer can be strained. Energies have no zero-point, thermal or spin–orbit terms, and none is a barrier."], "members": [{"member": "1.3 per nm², or 1/12 for each (1×1) cell of the unreconstructed face", "note": "Bonds cut: 9 Rh–Rh and 1 Rh–N. Its own record lists a doubt.", "r²SCAN+rVV10": 7.57, "RPBE": 6.37, "rev-vdW-DF2": 7.77}, {"member": "4.0 per nm², or 1/4 for each (1×1) cell of the unreconstructed face", "note": "Bonds cut: 9 Rh–Rh and 1 Rh–N. Its own record lists a doubt.", "r²SCAN+rVV10": 6.81, "RPBE": 5.7, "rev-vdW-DF2": 7.07}, {"member": "5.4 per nm², or 1/3 for each (1×1) cell of the unreconstructed face", "note": "Bonds cut: 9 Rh–Rh and 1 Rh–N. Its own record lists a doubt.", "r²SCAN+rVV10": 6.8, "RPBE": 5.7, "rev-vdW-DF2": 7.07}, {"member": "8.0 per nm², or 1/2 for each (1×1) cell of the unreconstructed face", "note": "Bonds cut: 9 Rh–Rh and 2 Rh–N. Its own record lists a doubt.", "r²SCAN+rVV10": 6.91, "RPBE": 5.89, "rev-vdW-DF2": 7.16}, {"member": "12.1 per nm², or 3/4 for each (1×1) cell of the unreconstructed face", "note": "Bonds cut: 9 Rh–Rh and 1 Rh–N. Its own record lists a doubt.", "r²SCAN+rVV10": 6.74, "RPBE": 5.73, "rev-vdW-DF2": 6.95}, {"member": "16.1 per nm², or 1 for each (1×1) cell of the unreconstructed face", "note": "Bonds cut: 9 Rh–Rh and 1 Rh–N. Its own record lists a doubt.", "r²SCAN+rVV10": 6.72, "RPBE": 5.33, "rev-vdW-DF2": 6.91}], "agreement": {"margin": 0.03, "all methods": {"on_each_member's_sign": {"agree": 6, "disagree": 0}, "on_each_pair's_order": {"agree": 11, "disagree": 0, "too_close_to_tell": 4}}, "RPBE against r²SCAN+rVV10": {"on_each_member's_sign": {"agree": 6, "disagree": 0}, "on_each_pair's_order": {"agree": 11, "disagree": 0, "too_close_to_tell": 4}, "mean_difference": -1.14, "mean_absolute_difference_as_percent_of_the_mean_size": 16.4, "mean_absolute_difference_in_changes_between_members_as_percent_of_their_mean_size": 51.4}, "rev-vdW-DF2 against r²SCAN+rVV10": {"on_each_member's_sign": {"agree": 6, "disagree": 0}, "on_each_pair's_order": {"agree": 13, "disagree": 0, "too_close_to_tell": 2}, "mean_difference": 0.23, "mean_absolute_difference_as_percent_of_the_mean_size": 3.3, "mean_absolute_difference_in_changes_between_members_as_percent_of_their_mean_size": 13.0}}}]}